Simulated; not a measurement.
{"material": "amorphous Y₃₆Zr₃₅La₂₉ oxide", "nominal_atomic_percent": {"La": 10.84, "O": 62.62, "Y": 13.46, "Zr": 13.08}, "how_its_cells_were_made": "The learned potential PET-MAD-S 1.6 cooled 6 melts of about 99 atoms (starting temperature 4100 to 4500 K) at 90 to 290 K/ps, with its pressure corrected to DFT's, to 45% of their starting temperature, and then to 300 K in a few ps. VASP, in r²SCAN+rVV10 without spin, then relaxed each glass's atoms and volume at 0 K. Springs kept the hot anions from pairing. So fast a quench leaves more disorder than a real glass has, and the composition may really crystallise or unmix.", "cell": "Number 6 of 6. One cell's values scatter about the glass's.", "atoms_in_the_cell": {"La": 10, "O": 62, "Y": 14, "Zr": 13}, "structure": {"method": "A learned potential's quench, last relaxed in r²SCAN+rVV10 by our DFT code.", "cubic_cell_side_angstrom": 11.233, "positions_angstrom": {"La": [[6.22, 7.23, 0.38], [8.21, 0.71, 0.57], [11.12, 5.55, 2.58], [4.48, 5.43, 3.13], [3.76, 0.27, 10.69], [7.24, 6.61, 7.96], [5.17, 8.45, 4.88], [2.34, 3.54, 0.6], [5.86, 2.58, 6.38], [2.4, 7.8, 0.7]], "O": [[7.49, 9.09, 6.23], [5.09, 7.39, 7.19], [0.46, 6.44, 6.66], [3.59, 1.7, 6.27], [5.95, 0.59, 0.99], [11.19, 9.3, 6.28], [4.44, 9.2, 11.06], [6.33, 3.54, 2.59], [7.91, 0.73, 6.62], [3.06, 9.76, 4.9], [5.5, 10.8, 5.87], [8.81, 2.51, 1.93], [0.39, 4.05, 4.39], [7.86, 11.09, 9.49], [1.24, 1.05, 4.21], [9.39, 10.11, 4.65], [1.99, 10.09, 1.02], [6.75, 9.61, 3.53], [2.32, 8.35, 7.56], [9.86, 1.45, 10.33], [5.72, 4.64, 7.83], [4.58, 7.82, 2.33], [0.07, 5.44, 9.43], [8.8, 6.33, 6.26], [7.58, 9.34, 0.63], [7.61, 4.03, 5.32], [7.06, 6.17, 2.3], [7.74, 3.07, 10.77], [10.23, 9.69, 10.54], [4.27, 10.59, 8.33], [6.08, 5.05, 11.22], [9.45, 5.27, 0.5], [6.61, 1.34, 3.99], [1.7, 0.03, 9.59], [2.35, 5.65, 1.79], [9.6, 1.69, 4.52], [4.3, 4.1, 5.23], [4.06, 0.07, 2.71], [1.58, 0.08, 7.07], [8.17, 7.1, 10.16], [9.49, 7.41, 4.03], [8.96, 4.62, 3.19], [1.57, 1.31, 1.53], [11.13, 7.57, 1.37], [10.32, 0.36, 7.84], [3.62, 2.2, 9.17], [2.72, 5.05, 7.6], [1.0, 2.68, 9.99], [0.15, 3.65, 1.29], [10.27, 0.02, 1.89], [9.47, 3.39, 8.15], [6.51, 1.82, 8.46], [0.91, 2.83, 6.82], [9.41, 8.46, 8.17], [0.93, 7.98, 9.82], [3.34, 6.71, 4.98], [4.48, 2.53, 0.45], [6.45, 8.72, 9.04], [6.06, 6.29, 4.92], [3.44, 3.07, 2.91], [3.25, 6.7, 9.9], [0.89, 9.26, 3.51]], "Y": [[4.16, 8.42, 8.91], [10.14, 9.15, 2.65], [6.44, 10.64, 7.87], [5.53, 9.85, 1.79], [10.35, 7.04, 10.64], [0.31, 0.22, 0.01], [10.26, 3.64, 10.36], [10.99, 2.05, 2.73], [0.39, 9.7, 8.43], [1.62, 8.06, 5.42], [5.66, 3.34, 9.82], [2.29, 2.99, 4.97], [10.94, 0.3, 5.74], [10.69, 4.47, 6.5]], "Zr": [[9.41, 8.36, 6.06], [8.08, 2.78, 3.84], [8.37, 9.19, 9.93], [1.82, 1.86, 8.38], [7.52, 10.87, 4.9], [7.93, 5.96, 4.29], [2.09, 10.86, 2.91], [1.57, 6.48, 8.5], [8.8, 1.5, 8.45], [3.46, 10.99, 6.46], [5.03, 1.95, 2.33], [4.26, 5.6, 6.57], [7.75, 4.37, 1.17]]}}, "density": {"method": "The volume that VASP's r²SCAN+rVV10 gave after the learned potential's quench.", "known_error": "It was 4% from the measured density (root mean square) in 45 oxide glasses and dense films.", "g_per_cm3": 5.64}, "thermal_conductivity": {"method": "Calculated by the harmonic theory of Allen and Feldman, in r²SCAN+rVV10 without spin, by our plane-wave PAW DFT code. That relaxed the cell's atoms again at its volume, to 0.003 eV/Å, and found its force constants by perturbation theory, at 500 eV and Γ. They were interpolated to 4×4×4 wavevectors, with the long-ranged forces of the Born charges. A mode's diffusivity sums its couplings to the others by the heat flux, and we gave that sum's delta function a Gaussian's standard deviation of 0.99 meV, which is four spacings of the lower half of the modes. The modes have Bose–Einstein statistics, and the structure is frozen at every temperature. Anharmonicity, the long free paths of sound waves, any electrons' heat and a film's interfaces are left out.", "known_error": "It usually reads low, and it failed its check on films. For about 55 bulk oxide glasses at room temperature, it gave a median 0.8 of the measured value, and 0.65 to 1.1 for eight in ten. About a quarter of those were measured as diffusivities, which we multiplied by our own heat capacities. For 19 oxide and nitride films the median was 0.8 too, but that range was 0.5 to 1.6, and it predicted the changes between one laboratory's films no better than assuming none. In–Zn and In–Ga–Zn oxides read 0.45 to 0.75, and no oxide of Hf or Zr could be checked. Other temperatures are nearly unchecked, and the cold values can be much lower still, as Si₃N₄'s was at 100 K.", "at_300_k_w_per_m_k": 0.873, "along_x_y_and_z_at_300_k_w_per_m_k": [0.82, 0.918, 0.883], "by_temperature_w_per_m_k": {"100 K": 0.46, "150 K": 0.63, "200 K": 0.745, "250 K": 0.822, "300 K": 0.873, "400 K": 0.935, "500 K": 0.968, "600 K": 0.987}}, "dielectric_response": {"method": "Perturbation theory in r²SCAN+rVV10 by our DFT code, on a shifted 2×2×2 mesh, with the ions' part from the harmonic modes at Γ. One soft mode can dominate that part in a cell.", "known_error": "These weren't themselves checked against measurements. In 356 oxide cells both constants were a median 2% above those of a method in VASP, whose static constant erred by about 25% against measured oxides. That one was 1.6 to 1.8 times too high for five of nine films with much La or Zr, and only 0.4 to 0.6 of the four highest measured constants, those of Nb₂O₅, SrTa₂O₆, LaLuO₃ and a bismuth borate.", "electronic_dielectric_constant": 4.31, "static_dielectric_constant": 23.6, "mean_born_charges_e": {"La": 4.1, "O": -2.55, "Y": 3.85, "Zr": 4.84}}, "notes_on_the_results": {"remarks": ["1 of the 6 melts showed Bragg peaks at first, and ended amorphous only when cooled again, faster."]}, "run_times": ["r²SCAN+rVV10 relaxation, perturbation theory with a field and Allen–Feldman sums in our DFT code (99 atoms): 722 s on 16 vCPUs (AMD EPYC)."]}